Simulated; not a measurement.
{"formula": "NbMn2", "space_group": "Cmcm", "property": "relaxed structure and ground state", "method": {"name": "LAK", "program": "VASP 6.6.1", "in_general": "The crystal is relaxed with density functional theory in VASP, a plane-wave PAW code, using LAK, a meta-GGA functional, with spin. DFT starts from a learned potential's guess (PET-MAD or PET-OMat) where that lies near the starting structure, and from the starting structure too where the guess goes far. A few collinear magnetic orders are tried wherever a moment survives, and the relaxation keeps the starting symmetry unless such an order lowers it. All this is at 0 K, for perfectly ordered crystals, without zero-point energy, spin–orbit coupling, a Hubbard U or long-range dispersion forces. VASP gives the energies, forces and stresses, and our own optimiser moves the atoms and the cell, with the stress corrected for the finite cutoff."}, "caution": "Some of these results are doubtful; see the notes after them.", "values": {"volume_Å3_per_atom": 16.11, "density_g_per_cm3": 6.97, "formation_energy_eV_per_atom": -0.009, "band_gap_eV": 0.0, "magnetic_order": "antiferromagnetic", "net_spin_moment_μB_per_formula_unit": 0.0, "largest_atomic_spin_moment_μB": 3.5}, "structure": {"cell": {"a": 5.276, "b": 8.88, "c": 8.252}, "sites": [["Nb", "8f", 0, 0.3456, 0.0718], ["Mn", "4a", 0, 0, 0], ["Mn", "4c", 0, 0.8281, 0.25], ["Mn", "8g", 0.2468, 0.5913, 0.25]], "relaxed_in": "LAK", "starting_structure": "a calculated one from the Materials Project", "before_relaxation": {"space_group": "P6_3/mmc", "cell": {"a": 5.088, "c": 7.937}, "sites": [["Nb", "4f", "1/3", "2/3", 0.0601], ["Mn", "2a", 0, 0, 0], ["Mn", "6h", 0.8302, 0.6604, 0.25]]}}, "notes_on_the_results": {"notes": ["Relaxed NbMn₂: space group Cmcm, 12 atoms in the primitive cell, 16.11 Å³ per atom, 6.97 g/cm³", "The crystal began in space group P6_3/mmc with 12 atoms in the primitive cell, and lost some of that symmetry.", "Neighbours: Nb has 12 Mn at 2.94 to 3.13 Å and 4 Nb (1 at 2.94, 1 at 2.99 and 2 at 3.35 Å). Mn1 has 6 Mn (2 at 2.57 and 4 at 2.59 Å) and 6 Nb (4 at 3.03 and 2 at 3.13 Å) [icosahedron]. Mn2 has 6 Mn (2 at 2.47, 2 at 2.57 and 2 at 2.69 Å) and 6 Nb (4 at 3.02 and 2 at 3.07 Å) [icosahedron]. Mn3 has 6 Mn at 2.47 to 2.69 Å and 6 Nb (2 at 2.94 and 4 at 3.01 Å) [icosahedron].", "Formation energy: −0.009 eV per atom, from bcc Nb (space group Im-3m) and antiferromagnetic δ-Mn (space group Im-3m, not its usual form).", "Magnetism: antiferromagnetic, with no net moment. Spins are opposed in all of the Mn2–Mn3 pairs at 2.47 Å and in all of the Mn1–Mn2 pairs at 2.57 Å. The moments within atomic spheres, whose radii are about 0.4 of each atom's shortest bond and so grow with it, are Nb ±0.09, Mn1 ±3.50, Mn2 ±3.50, Mn3 ±3.49 μB.", "This is the lowest state found from 51 collinear starts. On the structure relaxed from parallel spins, rougher runs with fewer k-points give the states these energies in meV per Mn, by the share of pairs that are opposed: 2/3 of Mn–Mn at 2.57 Å, 2/3 at 2.62 Å, 7/12 of Mn–Nb at 3.05 Å, 4/9 of Mn–Mn at 4.50 Å and none at 4.53 Å (0.6 μB on Nb), −91; 2/3 of Mn–Mn at 2.57 Å, 2/3 at 2.62 Å, 7/12 of Mn–Nb at 3.05 Å, 39% of Mn–Mn at 4.50 Å and 1/3 at 4.53 Å (0.5 μB on only half of the Nb), −76; 2/3 of Mn–Mn at 2.57 Å, 2/3 at 2.62 Å, 2/3 at 4.50 Å and 1/3 at 4.53 Å, −65; Mn opposed to Nb (none of Mn–Mn at 2.57 Å, none at 2.62 Å, all of Mn–Nb at 3.05 Å, none of Mn–Mn at 4.50 Å and none at 4.53 Å) (1.5 μB on Nb), 0. The order that ends lowest has 2/3 of Mn–Mn at 2.57 Å, 2/3 at 2.62 Å, 4/9 at 4.50 Å and none at 4.53 Å opposed. With each relaxed and with the full k-points, this state lies 152 meV per Mn below the state that parallel spins led to. Some spins of a parallel start turned over by themselves, so there is no relaxed parallel state to compare with. The list leaves out further states, from −56 up.", "By our own fit to the orders' energies, the couplings compete. So a non-collinear order, which this search leaves out, is likely to be lower.", "Band gap (LAK): none, so it is a metal. The density of states at the Fermi level, averaged over about 0.1 eV, is 0.68 per eV per atom."]}, "run_times": {"this_calculation": ["VASP, LAK single point, 23 runs (12 atoms, spin-polarised, light settings): from 12 min to 31 min (both of those: 144 k-points) on 4 vCPUs, summing to 7.2 h.", "VASP, LAK single point, 33 runs (spin-polarised): from 8.4 min to 3.0 h (both of those: 12 atoms, 144 k-points, light settings) on 16 vCPUs, summing to 19 h.", "The learned potential PET-OMat, finite-difference Hessian to precondition DFT's relaxation, 6 runs: from 7 s (12 atoms) to 11 s (24 atoms) on 4 vCPUs, summing to 56 s.", "VASP, LAK relaxation, 3 runs (12 atoms, spin-polarised): from 36 min (144 k-points, 6 steps) to 56 min (196 k-points, 9 steps) on 16 vCPUs, summing to 2.3 h.", "VASP, LAK relaxation, 3 runs (spin-polarised): from 71 min (24 atoms, 54 k-points, 9 steps) to 4.5 h (12 atoms, 144 k-points, 26 steps) on 32 vCPUs, summing to 9.7 h.", "VASP, LAK single point with band energies (24 atoms, 128 k-points, bands at 87 k-points, spin-polarised): 57 min on 32 vCPUs (Intel Xeon).", "Together these used 714 vCPU-hours."]}}